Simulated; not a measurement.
{"formula": "C4H12N6O4S2", "space_group": "C2/c", "property": "orbital make-up of the electronic states", "method": {"name": "r²SCAN+rVV10, with Löwdin's projections of the states", "program": "our DFT code", "known_error": "In our tests on 61 crystals, our DFT code and VASP agreed within 0.05 eV on a centre and 1 point on a share nine times in ten, but another choice of orbitals often changes a share by 10 to 60% of itself, and typically moves a centre by 0.1 eV, or by 0.3 for an early metal's d and 0.7 for a metal's p."}, "notes": ["Our DFT code projects the states on free atoms' orbitals, made orthogonal by Löwdin's method, and our own script averages over energy, so counts and shares are approximate.", "A shell's centre is the mean energy of the middle 80% of its filled states, over all its element's atoms, and its marks are the means around their 10% and 90% points. Its count includes its share of the bonds, so a formally empty shell has one too.", "What a shell has below the lowest energy that is counted, as in the 2s bands of N, O and F, is left out, so its count can be short.", "Energies are from the valence-band top, and states are counted down to −12 eV. A shell may have gaps between its marks, so its centre is a mean and needn't be a level. Weight in a distant band can pull a mark far out, and the centre too.", "The shares of the highest filled and the lowest empty state are means over any states that are degenerate with them. Those within 0.3 eV can differ, since a flatter band nearby can outweigh that state.", "The rest of the states lies in shells that aren't named, such as most elements' outer s, or in no orbital, as between the atoms.", "The remaining notes are on the crystal's structure and ground state.", "In a crystal of molecules, the gap in r²SCAN+rVV10 was typically 35 to 45% narrower than by G₀W₀ in our tests."], "structure": {"cell": {"a": 19.593, "b": 6.39, "c": 9.219, "beta": 113.18}, "sites": [["C", "8f", 0.0096, 0.2503, 0.1828], ["C", "8f", 0.0638, 0.2382, 0.9912], ["H", "8f", 0.0774, 0.2354, 0.7869], ["H", "8f", 0.1369, 0.3335, 0.5555], ["H", "8f", 0.1584, 0.1774, 0.9587], ["H", "8f", 0.2114, 0.2139, 0.6062], ["H", "8f", 0.2249, 0.4273, 0.81], ["H", "8f", 0.2247, 0.4913, 0.474], ["O", "8f", 0.1909, 0.3543, 0.6103], ["O", "8f", 0.2436, 0.0256, 0.0826], ["N", "8f", 0.0096, 0.2549, 0.5718], ["N", "8f", 0.0391, 0.2627, 0.4624], ["N", "8f", 0.1056, 0.2343, 0.9074], ["S", "8f", 0.1006, 0.2298, 0.1974]], "relaxed_in": "r²SCAN+rVV10", "starting_structure": "a measured one from the Crystallography Open Database"}, "values": {"filled_shells": {"C 2p": {"electrons_per_atom": 2.1, "centre_eV": -6.14, "lower_mark_eV": -9.9, "upper_mark_eV": -1.9}, "H 1s": {"electrons_per_atom": 0.4, "centre_eV": -7.96, "lower_mark_eV": -9.5, "upper_mark_eV": -5.2}, "O 2p": {"electrons_per_atom": 5.0, "centre_eV": -4.79, "lower_mark_eV": -8.5, "upper_mark_eV": -2.5}, "N 2p": {"electrons_per_atom": 3.6, "centre_eV": -5.11, "lower_mark_eV": -9.9, "upper_mark_eV": -1.1}, "S 3p": {"electrons_per_atom": 3.8, "centre_eV": -4.17, "lower_mark_eV": -8.2, "upper_mark_eV": -1.8}}, "shares_within_0.3_eV_of_the_valence_band_top_percent": {"N 2p": 76, "C 2p": 20, "S 3p": 1, "the rest": 2}, "shares_within_0.3_eV_of_the_conduction_band_bottom_percent": {"N 2p": 47, "C 2p": 33, "S 3p": 15, "H 1s": 1, "the rest": 5}, "shares_of_the_highest_filled_state_percent": {"N 2p": 73, "C 2p": 25, "the rest": 2}, "shares_of_the_lowest_empty_state_percent": {"N 2p": 45, "C 2p": 33, "S 3p": 15, "H 1s": 1, "the rest": 6}}, "ground_state": {"method": "r²SCAN+rVV10", "program": "our DFT code", "energy_above_hull_meV_per_atom": 149, "magnetic_order": "none"}, "notes_on_the_results": {"notes": ["The remaining notes are on the crystal's structure and ground state.", "Its volume ends 8% smaller than in the measured structure from which it began. The calculation leaves out thermal and zero-point expansion."]}, "run_times": {"this_property": ["Our DFT code, r²SCAN+rVV10 single point with density of states (56 atoms, 48 k-points, 567-point k-mesh for the density of states): 63 s on 16 vCPUs (AMD EPYC)."]}}